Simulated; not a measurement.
{"formula": "Pd4Ag3Ga", "space_group": "I4/mmm", "property": "optical response and colour of a metal", "method": {"name": "r²SCAN", "program": "dft", "known_error": "In our tests on 21 metals, its reflectance near 633 nm missed the measured one by 4 percentage points in the median, but by 19 to 28 in copper, TiN and AuAl₂, and in an earlier test by 38 in VN."}, "notes": ["The spectrum is that of independent particles, without local fields or spin–orbit coupling. The free electrons' damping isn't calculated, but taken as 0.1 eV. The transitions between bands are smeared by 0.1 eV, and their lifetimes, which would smooth peaks and dips, are left out.", "A reflectance is a flat surface's at normal incidence, and the colour is that of its mirror reflection in daylight. They and ε are means over polarisations. The film is free-standing and has that mean ε, and the sunlight is AM1.5G. The sphere is far smaller than the wavelength, and a value for a range is a mean over photon energy.", "r²SCAN puts the filled d bands of Ag too high, so any transitions from them begin too low, in a true metal by some tenths of an eV.", "The lowest plasmon is taken as the first energy at which ε₁ rises through zero with an ε₂ under 2, or under 5 if that zero is sharp."], "values": {"unscreened_plasma_energy_of_free_electrons_eV": 5.21, "least_unscreened_plasma_energy_over_polarisations_eV": 4.95, "polarisation_of_plasmon_and_onset": "along c", "lowest_plasmon_eV": null, "interband_onset_eV": null, "reflectance_percent": {"450 nm": 54, "550 nm": 59, "633 nm": 62, "650 nm": 62}, "permittivity_at_633_nm": {"ε1": -7.3, "ε2": 17}, "interband_ε2": {"0.5 eV": 80, "0.75 eV": 33, "1 eV": 25, "1.25 eV": 25, "1.5 eV": 22, "2 eV": 16, "3 eV": 9.1, "5 eV": 4.9}, "plasmonic_quality_−ε1/ε2_at_633_nm": 0.43, "colour_CIELAB": {"L*": 81, "a*": 0, "b*": 4, "C*": 4}, "sunlight_absorbed_by_an_opaque_piece_percent": 34, "daylight_through_a_10_nm_film_percent": 28, "width_of_hyperbolic_range_eV": 0.0, "absorption_of_a_small_sphere_in_water_um2_per_um3": {"400 to 700 nm": 21, "700 to 1350 nm": 5.0}, "mean_interband_ε2_from_800_to_2500_nm": 32}, "structure": {"cell": {"a": 4.231, "c": 13.956}, "sites": [["Pd", "8g", 0, 0.5, 0.1172], ["Ag", "2a", 0, 0, 0], ["Ag", "4e", 0, 0, 0.2495], ["Ga", "2b", 0, 0, 0.5]], "relaxed_in": "r²SCAN", "starting_structure": "a calculated one from the Alexandria database"}, "ground_state": {"method": "r²SCAN", "program": "dft", "energy_above_hull_meV_per_atom": 31, "magnetic_order": "none"}, "notes_on_the_results": {"notes": ["The free electrons' plasma energy is 5.21 eV (5.0 across c and 5.7 along c). The plasmon is given for light polarised along c, where the crystal conducts best. That polarisation's ε₁ first rises through zero at 6.05 eV, but with an ε₂ of 3.7 that is too damped to count as a plasmon. With such a loss a zero counts only if its width is under a fifth of its energy, and this one's width is 5.48 eV. That polarisation has no plasmon up to 24 eV.", "For light polarised along c, the ε₂ of the transitions between bands is already over 1 at 0.3 eV, the lowest energy that is looked at, so no onset is given.", "At 633 nm, depending on the polarisation, it reflects 61% across c and 64% along c, a contrast of 3 points.", "The absorption of a small sphere of it in water has no strong, clear peak between 0.5 and 5 eV, but rises to 86 μm² per μm³ by 5 eV. The sphere's plasmon needs ε₁ near −3.5 and a small ε₂.", "From 6.06 eV to 6.50 eV, ε₁ is negative for one polarisation and positive for another, and that is the widest of several such stretches. But to count as hyperbolic it has to be larger in size than ε₂ in both, and no such range is 0.05 eV wide. Within that stretch it comes nearest at 6.16 eV, where ε is −0.14 + 3.7i across c and 0.14 + 3.7i along c."]}, "run_times": {"this_property": ["r²SCAN single point with independent-particle optics (8 atoms, 512 k-points, 131 bands, k·p interpolation between the k-points): 72 s on 4 vCPUs (AMD EPYC)."]}}